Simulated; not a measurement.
{"formula": "TaFeP", "space_group": "Pnma", "property": "relaxed structure and formation energy", "method": {"name": "r²SCAN", "program": "dft", "known_error": "On compounds other than oxides and halides in our tests, it missed measured formation enthalpies by 0.06 eV per atom and volumes by 1.6% on average. Its competing phases and elements may have used one too. Put on one zero, their energies agreed within 0.13 meV per atom in nine of ten, but about one magnetic run in fifty ended in another state."}, "notes": ["A learned potential took the relaxation's first steps, and DFT finished it. No distortion of lower symmetry was looked for, except any that an order of spins or orbitals brings, so the crystal may be unstable against one.", "The values with spin–orbit coupling rest on a further run, with no atom moved. All the others leave it out.", "The hull is built from a list of measured and predicted phases of these elements, in the same method. Most of those were relaxed by a learned potential and then loosely by DFT, which in a few left the potential's cell as it was.", "In our tests the cohesive energies of 22 transition metals missed by 0.4 eV per atom on average, and a compound carries its elements' errors in proportion.", "The states at the Fermi level are averaged over about 0.1 eV.", "The formation energy is relative to bcc Ta, ferromagnetic bcc Fe and black P (measured enthalpies usually start from red P or else from white P, which lies higher).", "Our list of phases has no other structure of this formula, so none was compared.", "r²SCAN puts the magnetic metals Cr, Fe and Co too low in energy beside many of their compounds, so one that has been made can seem unstable, most of all where that element is among its competing phases. In our tests, the formation energies of CoSb, Co₂P, Zr₂Co, HfCo₂, FeGe, FeSi and Cr₃Si lay about 0.1 to 0.2 eV per atom above measured ones, but those of Pt's alloys with Cr or Fe (CrPt₃, FePt, FePt₃ and Fe₃Pt) lay about as far below."], "structure": {"cell": {"a": 6.08, "b": 3.568, "c": 6.877}, "sites": [["Ta", "4c", 0.0206, 0.25, 0.1769], ["Fe", "4c", 0.141, 0.25, 0.5636], ["P", "4c", 0.278, 0.25, 0.8817]], "relaxed_in": "r²SCAN", "before_relaxation": {"source": "a calculated one from the Materials Project", "space_group": "Pnma", "cell": {"a": 6.085, "b": 3.567, "c": 6.877}, "sites": [["Ta", "4c", 0.0207, 0.25, 0.1768], ["Fe", "4c", 0.1408, 0.25, 0.5636], ["P", "4c", 0.2782, 0.25, 0.8817]]}}, "values": {"formation_energy_eV_per_atom": -0.732, "energy_above_hull_meV_per_atom": 0, "cohesive_energy_eV_per_atom": 6.07, "band_gap_eV": 0.0, "states_at_fermi_level_per_eV_per_atom": 0.23, "unenhanced_sommerfeld_coefficient_mJ_per_K2_per_mol_of_atoms": 0.55, "density_g_per_cm3": 11.92, "volume_Å3_per_atom": 12.43, "magnetic_order": "none", "formation_energy_with_spin_orbit_eV_per_atom": -0.731, "band_gap_with_spin_orbit_eV": 0.0, "states_at_fermi_level_with_spin_orbit_per_eV_per_atom": 0.23, "dimensions_of_bonding": 3, "is_polar": false, "nearest_neighbours_Å": {"Fe–P": 2.23, "Ta–P": 2.56}, "neighbours": {"Ta": "5 P (1 at 2.56 and 4 at 2.58 Å), 6 Fe at 2.71 to 2.84 Å and 4 Ta (2 at 3.03 and 2 at 3.20 Å) [1 more P at 3.37 Å]", "Fe": "4 P (2 at 2.23, 1 at 2.24 and 1 at 2.34 Å), 2 Fe at 2.62 Å and 6 Ta at 2.71 to 2.84 Å [FeP₄ tetrahedron, angles 101 to 116°]", "P": "4 Fe (2 at 2.23, 1 at 2.24 and 1 at 2.34 Å) and 5 Ta (1 at 2.56 and 4 at 2.58 Å)"}, "lowest_mixture_of_other_formulas": [{"formula": "TaP", "space_group": "I4_1md", "share_of_atoms": 0.667, "formation_energy_eV_per_atom": -1.028, "structure_is_from": "the Materials Project"}, {"formula": "Fe", "share_of_atoms": 0.333}], "energy_above_that_mixture_meV_per_atom": -47}, "notes_on_the_results": {"notes": ["Through its 5 P, Ta shares edges with 6 Ta and 6 Fe, and corners with 8 Ta (Ta–P–Ta 136 to 137°) and 8 Fe. Through its 4 P, Fe shares edges with 6 Ta and 2 Fe, and corners with 8 Ta and 8 Fe (Fe–P–Fe 106 to 127°).", "The relaxed crystal is itself among the listed phases, one from the Materials Project, and the Materials Project or the COD lists a sample in its space group.", "No lower state came from starting with parallel or opposed spins.", "It has no gap, as the valence and conduction bands overlap, by at least 0.53 eV.", "With spin–orbit coupling it has no gap, as the valence and conduction bands overlap by at least 0.48 eV. Without it there is none, as they overlap by at least 0.53 eV. The two overlaps come from different k-points, so a change in them needn't all be the coupling's."]}, "run_times": {"relaxation_and_ground_state": ["r²SCAN single point, 13 runs (12 atoms): from 8 s (240 k-points, light settings) to 41 s (224 k-points, spin-polarised, light settings) on 4 vCPUs (AMD EPYC), summing to 4.3 min.", "r²SCAN single point, 8 runs (spin-polarised, light settings): from 9 s (12 atoms, 200 k-points) to 21 s (24 atoms, 120 k-points) on 16 vCPUs (AMD EPYC), summing to 2.2 min.", "r²SCAN relaxation, 7 runs (12 atoms): from 11 s (270 k-points, 6 steps) to 39 s (224 k-points, spin-polarised, 9 steps) on 16 vCPUs (AMD EPYC), summing to 3.5 min.", "r²SCAN single point with band energies, 2 runs (12 atoms, 320 k-points): 11 s (bands at 256 k-points) and 19 s (bands at 815 k-points) on 16 vCPUs (AMD EPYC).", "r²SCAN single point with band energies, 2 runs (12 atoms, 320 k-points): 13 s (bands at 15 k-points) and 18 s (bands at 22 k-points) on 4 vCPUs (AMD EPYC).", "r²SCAN single point with density of states (12 atoms, 128 k-points, 1,024-point k-mesh for the density of states): 8 s on 16 vCPUs (AMD EPYC).", "r²SCAN+SOC single point with density of states (12 atoms, 128 k-points, 1,024-point k-mesh for the density of states): 27 s on 16 vCPUs (AMD EPYC).", "r²SCAN+SOC single point with band energies (12 atoms, 128 k-points, bands at 16 k-points): 12 s on 16 vCPUs (AMD EPYC).", "Together these used 2.2 vCPU-hours."]}}